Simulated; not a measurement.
{"formula": "Ca3Cu2Ga2", "space_group": "Pbcm", "property": "relaxed structure and formation energy", "method": {"name": "r²SCAN", "program": "dft", "known_error": "On alloys and other crystals with few anions or none in our tests, it missed measured formation enthalpies by 0.05 eV per atom and volumes by 1.5% on average. Its competing phases and elements may have used any of our builds. Put on one zero, their energies agreed within 0.13 meV per atom in nine of ten, but about one magnetic run in fifty ended in another state."}, "notes": ["A learned potential took the relaxation's first steps, and DFT finished it. No distortion of lower symmetry was looked for, except any that an order of spins or orbitals brings, so the crystal may be unstable against one.", "The hull is built from a list of measured and predicted phases of these elements, in the same method. Most of those were relaxed by a learned potential and then loosely by DFT, which in a few left the potential's cell as it was.", "In our tests the cohesive energies of 22 transition metals missed by 0.4 eV per atom on average, and a compound carries its elements' errors in proportion.", "The states at the Fermi level are averaged over about 0.1 eV.", "A label such as Ca1 counts that element's sites, in the structure's order.", "The formation energy is relative to fcc Ca, fcc Cu and α-Ga.", "Our list of phases has no other structure of this formula, so none was compared."], "structure": {"cell": {"a": 5.677, "b": 8.165, "c": 13.269}, "sites": [["Ca", "4d", 0.1548, 0.2383, 0.25], ["Ca", "8e", 0.3646, 0.6144, 0.6025], ["Cu", "8e", 0.1153, 0.5275, 0.0861], ["Ga", "4c", 0.13, 0.25, 0], ["Ga", "4d", 0.3242, 0.5853, 0.25]], "relaxed_in": "r²SCAN", "before_relaxation": {"source": "a calculated one from the Alexandria database", "space_group": "Pbcm", "cell": {"a": 5.733, "b": 8.215, "c": 13.381}, "sites": [["Ca", "4d", 0.1511, 0.24, 0.25], ["Ca", "8e", 0.3644, 0.6131, 0.6022], ["Cu", "8e", 0.1168, 0.5287, 0.0868], ["Ga", "4c", 0.1335, 0.25, 0], ["Ga", "4d", 0.3301, 0.5879, 0.25]]}}, "values": {"formation_energy_eV_per_atom": -0.366, "energy_above_hull_meV_per_atom": 1, "cohesive_energy_eV_per_atom": 3.18, "band_gap_eV": 0.0, "states_at_fermi_level_per_eV_per_atom": 0.47, "unenhanced_sommerfeld_coefficient_mJ_per_K2_per_mol_of_atoms": 1.11, "density_g_per_cm3": 4.18, "volume_Å3_per_atom": 21.96, "magnetic_order": "none", "dimensions_of_bonding": 3, "is_polar": false, "nearest_neighbours_Å": {"Cu–Ga": 2.52, "Ca–Cu": 2.96, "Ca–Ga": 2.99}, "neighbours": {"Ca1": "5 Ga (2 at 2.99, 1 at 3.21 and 2 at 3.32 Å), 4 Cu (2 at 3.17 and 2 at 3.22 Å) and 6 Ca (2 at 3.57, 2 at 3.68 and 2 at 3.74 Å)", "Ca2": "4 Cu at 2.96 to 3.26 Å, 5 Ga at 3.10 to 3.53 Å and 5 Ca at 3.51 to 3.74 Å", "Cu": "3 Ga (1 at 2.52, 1 at 2.54 and 1 at 2.56 Å), 1 Cu at 2.67 Å and 6 Ca at 2.96 to 3.26 Å", "Ga1": "4 Cu (2 at 2.54 and 2 at 2.56 Å) and 8 Ca at 3.31 to 3.53 Å [distorted icosahedron]", "Ga2": "2 Cu at 2.52 Å (119° apart) and 7 Ca at 2.99 to 3.21 Å"}, "lowest_mixture_of_other_formulas": [{"formula": "Ca2Cu2Ga", "space_group": "Immm", "share_of_atoms": 0.51, "formation_energy_eV_per_atom": -0.297, "structure_is_from": "the Materials Project"}, {"formula": "Ca8Ga7", "space_group": "P2_13", "share_of_atoms": 0.306, "formation_energy_eV_per_atom": -0.519, "structure_is_by_analogy": true}, {"formula": "Ca3Cu4Ga2", "space_group": "C2/m", "share_of_atoms": 0.184, "formation_energy_eV_per_atom": -0.309, "structure_is_from": "OQMD"}], "energy_above_that_mixture_meV_per_atom": 1}, "notes_on_the_results": {"notes": ["The relaxed crystal is itself among the listed phases, one built by analogy with a form of Ca₃Rh₂Ga₂.", "No moments survive from a start with parallel spins."]}, "run_times": {"relaxation_and_ground_state": ["The learned potential PET-MAD, first guess at the structure, which DFT may not use (28 atoms): 12 s on 4 vCPUs (AMD EPYC).", "r²SCAN single point (28 atoms, 16 k-points, spin-polarised): 2.5 min on 4 vCPUs (Intel Xeon).", "r²SCAN single point, 3 runs (28 atoms): from 24 s (60 k-points, light settings) to 45 s (150 k-points) on 16 vCPUs (Intel Xeon), summing to 1.9 min.", "r²SCAN relaxation (28 atoms, 105 k-points, 4 steps): 43 s on 16 vCPUs (Intel Xeon).", "r²SCAN single point with band energies (28 atoms, 105 k-points, bands at 102 k-points): 2.1 min on 16 vCPUs (Intel Xeon).", "Together these used 87 vCPU-minutes."]}}